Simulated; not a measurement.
{"molecule": "TiCl3(StBu)", "what": "How (tert-butanethiolato)trichlorotitanium ionises, takes up an electron and breaks into ions, in the gas", "formula": "C4H9Cl3STi", "ligands": {"StBu": "tert-butanethiolato"}, "about": "Each species is calculated as one molecule in vacuum, in its lowest form found. Molecules are chosen to fill series, and some have never been made.", "series": ["The ions of MCl3(StBu), in the gas", "The ions of TiCl3X, in the gas", "Ions by the loss of Cl from MCl3(StBu), in the gas", "Ions by the loss of Cl from TiCl3X, in the gas", "Ions by the loss of StBu from MCl3(StBu), in the gas", "Ions by the loss of X from TiCl3X, in the gas"], "method": {"program": "PySCF 2.15.1, with density fitting. Our own code converges most of its orbitals, by direct minimisation, moves the atoms, and does some of its sums in a faster order.", "structures": "Relaxed in ωB97X-D3(BJ) and def2-TZVP (def2-SVP on C and H past 12 atoms), with core potentials beyond Kr, and with diffuse s and p functions for an anion. Differences of its forces gave the harmonic vibrations. Hirshfeld's charges and spins rest on spherical, spin-restricted Hartree–Fock atoms in their ground configurations, with fractional fillings.", "search": "A neutral's shapes, conformers and spins were searched with the learned potential OrbMol-v2, and then with DFT. Each ion was relaxed in its likely spins, first in def2-SVP, from the neutral's structure, from forms that the potential proposed and, with up to 8 atoms, from stretched and bent ones. It's the lowest form that any start reached, even if its bonds changed. Other isomers weren't searched for, and may lie lower.", "energies": "Differences of single points on those structures, with all electrons and scalar relativity (X2C), in x2c-TZVPPall with diffuse s, p and d functions (on H, x2c-TZVPall with a diffuse s). Each electronic state is the lowest found in ωB97X-D3(BJ), and the other methods start from it. Open shells are unrestricted, and so is a singlet where that was found to lower it. The main method is ωB97M-V, whose VV10 term is added after convergence, and B2GP-PLYP is a double hybrid. Each species has the spin that is lowest in ωB97M-V, unless all three other functionals put another lower. PBE0, and r²SCAN more so, tend to spread a hole or an extra electron too widely, which makes such ions too stable. An anion counts only if it holds its electron, in ωB97M-V and at its own structure, since the energy of one that doesn't depends on the basis.", "shared_terms": "Every method's value includes the same spin–orbit shift, from two-component X2C with Boettger's screening, in a split-valence basis, with 30% exact and 70% non-collinear Slater exchange, whose spin part is scaled where a transition metal's spin would otherwise change. In tests that scaling itself lowered a state by up to 0.14 eV (2% of an ionisation energy), and which states had it isn't recorded. The shift can also miss much of a degenerate level's lowering, which matters most in small radicals of heavy metals. Adiabatic values and thresholds are for 0 K, with the same unscaled zero-point energies. Vertical ones have none. An affinity is positive where the anion lies below the neutral.", "neutrals_whose_search_was_refined_in_PBE0-D3(BJ)_in_dft": ["TiCl3(StBu)", "TiCl3", "StBu"]}, "checks_against_measurements": ["On 24 measured vertical ionisation energies of transition metals' compounds (d⁰ and d¹⁰ halides and oxides, metallocenes and two carbonyls), ωB97M-V is off by a mean of 0.22 eV (2.3%), which passes the limit of 5% that was set beforehand, as do its trends. It had no case like this one, so this counts as unchecked.", "On 23 measured adiabatic ionisation energies of transition metals' compounds (small oxides, carbonyls, Cp compounds and three monofluorides), ωB97M-V is off by a mean of 0.22 eV (2.9%), which passes the limit of 5% that was set beforehand, as do its trends. It had no case like this one, so this counts as unchecked.", "On 36 measured adiabatic electron affinities of transition metals' compounds (mostly oxides and carbonyls, with only two halides), ωB97M-V is off by a mean of 0.20 eV (9.8%), which passes the limit of 12% that was set beforehand, as do its trends. It had no case like this one, so this counts as unchecked.", "On 14 measured vertical detachment energies (two thirds of them of metal halides' closed-shell anions), ωB97M-V is off by a mean of 0.13 eV (2.7%), but that is too few to judge. It gave no value for 1 more. Its mean signed error is -2.0%, and its largest is 0.22 eV. Its differences between related molecules are 17% off, and 5 of the 5 that are clearly not zero have the right sign. The other methods' mean errors are PBE0-D3(BJ) 11.1% on 14, r²SCAN-D4 15.0% on 14, B2GP-PLYP-D3(BJ) 5.4% on 14, CCSD(T) 1.2% on 14.", "On 16 measured thresholds of dissociative ionisation (of halomethanes, three hydrides and three carbonyls), ωB97M-V is off by a mean of 0.25 eV (2.1%), which passes the limit of 3% that was set beforehand, as do its trends. It had no case like this one, so this counts as unchecked.", "Vertical affinities and the other thresholds have no check of their own."], "check_of_the_search": "120 of these molecules, of up to 25 atoms, were drawn at random and calculated again from other starts, with twice the search. Of 63 main-group ones, 59 kept their ionisation energies and adiabatic affinity within 0.05 eV (about 0.5% of an ionisation energy), and in 1 a value changed by over 0.2 eV or only one search found the ion. Of 57 with a transition metal, 54 kept their ionisation energies and adiabatic affinity within 0.05 eV (about 0.5% of an ionisation energy), and in none a value changed by over 0.2 eV or only one search found the ion.", "check_in_a_second_code": "Psi4 1.11 repeated ωB97M-V's single points for 56 small molecules drawn at random, from its own first guess and with no search for the electronic state. Of 99 adiabatic ionisation energies and affinities, 88 agree within 0.02 eV (about 0.2% of an ionisation energy, or 1% of an affinity), and 9 differ by over 0.1 eV. In 8 of those Psi4's total energies are the higher, as they would be if it stopped in a higher state. The median difference is 0.3 meV. ", "doubts": ["For 53 smaller compounds of Ti(IV), ωB97M-V's adiabatic affinities were a median 0.24 eV (14%) above CCSD(T)'s, its covalent bond energies 0.31 eV (8%) below, and its thresholds of attachment 0.37 eV (15%) below. The double hybrid's medians were within about 0.1 eV.", "Some of these results are doubtful; see the notes after them."], "ionisation": {"vertical_ionisation_energy": {"eV": {"ωB97M-V": 9.4, "PBE0-D3(BJ)": 9.25, "r²SCAN-D4": 9.17, "B2GP-PLYP-D3(BJ)": 9.39}, "agreement": "They agree on its sign, and span 0.23 eV (2% of ωB97M-V's).", "of_which_eV": {"spin–orbit": 0.0}}, "adiabatic_ionisation_energy": {"eV": {"ωB97M-V": 8.96, "PBE0-D3(BJ)": 8.84, "r²SCAN-D4": 8.82, "B2GP-PLYP-D3(BJ)": 8.97}, "agreement": "They agree on its sign, and span 0.15 eV (2% of ωB97M-V's).", "of_which_eV": {"zero-point": -0.03, "spin–orbit": 0.0}}, "the_ion's_relaxation_from_the_neutral's_structure_in_ωB97M-V_eV": -0.42, "the_orbital_that_is_emptied_in_ωB97M-V": {"percent_on": {"S 3p": 74, "Ti 3d": 10, "Cl 3p": 9, "C 2p": 4}, "rms_radius_Å": 1.8, "without_that_electron_it_is_a": "doublet"}}, "attachment": {"vertical_electron_affinity": {"eV": {"ωB97M-V": 2.4, "PBE0-D3(BJ)": 2.19, "r²SCAN-D4": 1.86, "B2GP-PLYP-D3(BJ)": 1.89}, "agreement": "They agree on its sign, and span 0.54 eV (22% of ωB97M-V's).", "of_which_eV": {"spin–orbit": 0.0}}, "adiabatic_electron_affinity": {"eV": {"ωB97M-V": 2.89, "PBE0-D3(BJ)": 2.62, "r²SCAN-D4": 2.28, "B2GP-PLYP-D3(BJ)": 2.34}, "agreement": "They agree on its sign, and span 0.61 eV (21% of ωB97M-V's).", "of_which_eV": {"zero-point": 0.04, "spin–orbit": 0.0}}, "anion's_vertical_detachment_energy": {"eV": {"ωB97M-V": 3.22, "PBE0-D3(BJ)": 2.94, "r²SCAN-D4": 2.52, "B2GP-PLYP-D3(BJ)": 2.61}, "agreement": "They agree on its sign, and span 0.70 eV (22% of ωB97M-V's).", "of_which_eV": {"spin–orbit": 0.0}}, "the_ion's_relaxation_from_the_neutral's_structure_in_ωB97M-V_eV": -0.45, "the_extra_electron's_orbital_in_the_relaxed_anion_in_ωB97M-V": {"percent_on": {"Ti 3d": 77, "Cl 3p": 12, "beyond the free atoms' filled and partly filled shells": 8}, "rms_radius_Å": 1.4, "without_that_electron_it_is_a": "singlet"}}, "breaking": {"a_threshold_is": "The least energy that an electron has to bring, for two parts at rest in their lowest forms. An ion can appear later than that, since no barrier or rate of breaking is calculated, and attachment happens only at the molecule's resonances, which aren't calculated either. A negative threshold means that the step gives out energy. To break a bond into neutrals or an ion pair, an electron usually has to excite the molecule first, which can take several eV more than the energy given. Only the breaks that are listed were calculated, and another, such as one within a ligand or the loss of H2 or HX, may need less.", "breaks": [{"parts": [{"species": "TiCl2(StBu)", "name": "(tert-butanethiolato)dichlorotitanium", "spins": {"TiCl2(StBu)": "doublet", "TiCl2(StBu)⁺": "singlet", "TiCl2(StBu)⁻": "triplet"}, "in_ωB97M-V_eV": {"adiabatic ionisation energy": 7.69, "adiabatic electron affinity": 1.88}, "notes": ["TiCl2(StBu) has 1 further Ti–C contact at a bonding distance (2.47 Å)."]}, {"species": "Cl", "name": "chlorine atom", "spins": {"Cl": "doublet", "Cl⁺": "triplet", "Cl⁻": "singlet"}, "in_ωB97M-V_eV": {"adiabatic ionisation energy": 12.99, "adiabatic electron affinity": 3.59}}], "thresholds": [{"bond dissociation energy at 0 K": "TiCl3(StBu) → TiCl2(StBu) + Cl", "eV": {"ωB97M-V": 3.72, "PBE0-D3(BJ)": 3.89, "r²SCAN-D4": 4.28, "B2GP-PLYP-D3(BJ)": 4.21}, "agreement": "They agree on its sign, and span 0.56 eV (15% of ωB97M-V's).", "of_which_eV": {"zero-point": -0.06, "spin–orbit": -0.04}}, {"dissociative ionisation": "e⁻ + TiCl3(StBu) → TiCl2(StBu)⁺ + Cl + 2 e⁻", "eV": {"ωB97M-V": 11.41, "PBE0-D3(BJ)": 11.35, "r²SCAN-D4": 11.43, "B2GP-PLYP-D3(BJ)": 11.36}, "agreement": "They agree on its sign, and span 0.08 eV (1% of ωB97M-V's).", "of_which_eV": {"zero-point": -0.05, "spin–orbit": -0.04}, "dissociation_energy_of_TiCl3(StBu)⁺_into_these_in_ωB97M-V_eV": 2.45}, {"dissociative ionisation": "e⁻ + TiCl3(StBu) → TiCl2(StBu) + Cl⁺ + 2 e⁻", "eV": {"ωB97M-V": 16.7, "PBE0-D3(BJ)": 16.86, "r²SCAN-D4": 17.31, "B2GP-PLYP-D3(BJ)": 17.1}, "agreement": "They agree on its sign, and span 0.61 eV (4% of ωB97M-V's).", "of_which_eV": {"zero-point": -0.06, "spin–orbit": -0.01}, "dissociation_energy_of_TiCl3(StBu)⁺_into_these_in_ωB97M-V_eV": 7.74}, {"dissociative attachment": "e⁻ + TiCl3(StBu) → TiCl2(StBu)⁻ + Cl", "eV": {"ωB97M-V": 1.83, "PBE0-D3(BJ)": 2.21, "r²SCAN-D4": 2.75, "B2GP-PLYP-D3(BJ)": 2.56}, "agreement": "They agree on its sign, and span 0.92 eV (50% of ωB97M-V's).", "of_which_eV": {"zero-point": -0.1, "spin–orbit": -0.04}, "dissociation_energy_of_TiCl3(StBu)⁻_into_these_in_ωB97M-V_eV": 4.72}, {"dissociative attachment": "e⁻ + TiCl3(StBu) → TiCl2(StBu) + Cl⁻", "eV": {"ωB97M-V": 0.13, "PBE0-D3(BJ)": 0.37, "r²SCAN-D4": 0.71, "B2GP-PLYP-D3(BJ)": 0.7}, "agreement": "They agree on its sign, and span 0.58 eV (446% of ωB97M-V's).", "of_which_eV": {"zero-point": -0.06, "spin–orbit": 0.0}, "dissociation_energy_of_TiCl3(StBu)⁻_into_these_in_ωB97M-V_eV": 3.02}, {"ion pair": "e⁻ + TiCl3(StBu) → TiCl2(StBu)⁺ + Cl⁻ + e⁻", "eV": {"ωB97M-V": 7.82, "PBE0-D3(BJ)": 7.83, "r²SCAN-D4": 7.86, "B2GP-PLYP-D3(BJ)": 7.86}, "agreement": "They agree on its sign, and span 0.04 eV (1% of ωB97M-V's).", "of_which_eV": {"zero-point": -0.05, "spin–orbit": 0.0}}]}, {"parts": [{"species": "TiCl3", "name": "titanium trichloride", "spins": {"TiCl3": "doublet", "TiCl3⁺": "singlet", "TiCl3⁻": "triplet"}, "in_ωB97M-V_eV": {"adiabatic ionisation energy": 9.18, "adiabatic electron affinity": 2.18}}, {"species": "StBu", "name": "tert-butanethiyl radical", "spins": {"StBu": "doublet", "StBu⁺": "singlet", "StBu⁻": "singlet"}, "in_ωB97M-V_eV": {"adiabatic ionisation energy, to StBu⁺ (rearranged)": 6.3, "adiabatic electron affinity": 2.04}, "notes": ["StBu⁺ has 1 stretched or broken C–C bond (2.75 Å) and 1 new C–S contact at a bonding distance (1.79 Å).", "In the search's def2-SVP, the lowest form with the neutral's bonds is a triplet 2.2 eV higher, which may not be a minimum."]}], "thresholds": [{"bond dissociation energy at 0 K": "TiCl3(StBu) → TiCl3 + StBu", "eV": {"ωB97M-V": 2.5, "PBE0-D3(BJ)": 2.71, "r²SCAN-D4": 2.98, "B2GP-PLYP-D3(BJ)": 3.06}, "agreement": "They agree on its sign, and span 0.56 eV (22% of ωB97M-V's).", "of_which_eV": {"zero-point": -0.09, "spin–orbit": -0.01}}, {"dissociative ionisation": "e⁻ + TiCl3(StBu) → TiCl3⁺ + StBu + 2 e⁻", "eV": {"ωB97M-V": 11.68, "PBE0-D3(BJ)": 11.69, "r²SCAN-D4": 11.65, "B2GP-PLYP-D3(BJ)": 11.82}, "agreement": "They agree on its sign, and span 0.17 eV (1% of ωB97M-V's).", "of_which_eV": {"zero-point": -0.07, "spin–orbit": -0.01}, "dissociation_energy_of_TiCl3(StBu)⁺_into_these_in_ωB97M-V_eV": 2.72}, {"dissociative ionisation": "e⁻ + TiCl3(StBu) → TiCl3 + StBu⁺ (rearranged) + 2 e⁻", "eV": {"ωB97M-V": 8.8, "PBE0-D3(BJ)": 9.01, "r²SCAN-D4": 9.22, "B2GP-PLYP-D3(BJ)": 9.42}, "agreement": "They agree on its sign, and span 0.62 eV (7% of ωB97M-V's).", "of_which_eV": {"zero-point": -0.12, "spin–orbit": 0.0}, "dissociation_energy_of_TiCl3(StBu)⁺_into_these_in_ωB97M-V_eV": -0.16}, {"dissociative attachment": "e⁻ + TiCl3(StBu) → TiCl3⁻ + StBu", "eV": {"ωB97M-V": 0.32, "PBE0-D3(BJ)": 0.67, "r²SCAN-D4": 1.14, "B2GP-PLYP-D3(BJ)": 1.06}, "agreement": "They agree on its sign, and span 0.82 eV (256% of ωB97M-V's).", "of_which_eV": {"zero-point": -0.11, "spin–orbit": -0.01}, "dissociation_energy_of_TiCl3(StBu)⁻_into_these_in_ωB97M-V_eV": 3.21}, {"dissociative attachment": "e⁻ + TiCl3(StBu) → TiCl3 + StBu⁻", "eV": {"ωB97M-V": 0.45, "PBE0-D3(BJ)": 0.79, "r²SCAN-D4": 1.03, "B2GP-PLYP-D3(BJ)": 1.09}, "agreement": "They agree on its sign, and span 0.64 eV (142% of ωB97M-V's).", "of_which_eV": {"zero-point": -0.11, "spin–orbit": 0.0}, "dissociation_energy_of_TiCl3(StBu)⁻_into_these_in_ωB97M-V_eV": 3.34}, {"ion pair": "e⁻ + TiCl3(StBu) → TiCl3⁻ + StBu⁺ (rearranged) + e⁻", "eV": {"ωB97M-V": 6.62, "PBE0-D3(BJ)": 6.97, "r²SCAN-D4": 7.38, "B2GP-PLYP-D3(BJ)": 7.42}, "agreement": "They agree on its sign, and span 0.80 eV (12% of ωB97M-V's).", "of_which_eV": {"zero-point": -0.15, "spin–orbit": 0.0}}]}], "notes": ["In ωB97M-V the lowest dissociative ionisation here is e⁻ + TiCl3(StBu) → TiCl3 + StBu⁺ (rearranged) + 2 e⁻, at 8.80 eV. It's the lowest in the other methods too.", "Of the thresholds given, the lowest whose ion keeps its own bonds is e⁻ + TiCl3(StBu) → TiCl2(StBu)⁺ + Cl + 2 e⁻, at 11.41 eV.", "In ωB97M-V the form found of TiCl3(StBu)⁺ lies 0.16 eV above TiCl3 and StBu⁺ (rearranged), so it's at best metastable, and a loose complex of those would be lower.", "In ωB97M-V the lowest dissociative attachment here is e⁻ + TiCl3(StBu) → TiCl2(StBu) + Cl⁻, at 0.13 eV. It's the lowest in the other methods too."]}, "structures": [{"species": "TiCl3(StBu)", "spin": "singlet", "in_ωB97X-D3(BJ)": {"parts": [{"part": "Ti", "count": 1, "Hirshfeld_charge_e": 0.37}, {"part": "Cl", "count": 2, "distances_Å": {"Ti–Cl": 2.18}, "Hirshfeld_charge_e": -0.15}, {"part": "Cl", "count": 1, "distances_Å": {"Ti–Cl": 2.163}, "Hirshfeld_charge_e": -0.12}, {"part": "StBu", "count": 1, "distances_Å": {"Ti–S": 2.212}, "Hirshfeld_charge_e": 0.03}], "angles_degrees": {"Cl–Ti–Cl": [110, 112], "Cl–Ti–S": [103, 110, 111]}, "zero_point_energy_eV": 3.524, "atoms_Å": "Ti 0.000 0.000 0.000; Cl -1.137 -1.762 -0.596; Cl 1.858 0.117 -1.133; Cl -1.199 1.783 -0.248; C 1.575 -2.505 1.607; C 1.713 -1.301 2.539; C 1.452 -1.719 3.990; C 3.090 -0.648 2.401; S 0.432 -0.011 2.170; H 1.791 -2.241 0.561; H 0.567 -2.940 1.659; H 2.302 -3.277 1.908; H 0.456 -2.173 4.098; H 1.518 -0.857 4.671; H 2.208 -2.461 4.297; H 3.271 -0.313 1.370; H 3.185 0.220 3.071; H 3.869 -1.380 2.671"}}, {"species": "TiCl3(StBu)⁺", "spin": "doublet", "⟨S²⟩_in_ωB97M-V": 0.75, "starts_relaxed": {"by the learned potential": 24, "by DFT": 2}, "in_ωB97X-D3(BJ)": {"parts": [{"part": "Ti", "count": 1, "Hirshfeld_charge_e": 0.46, "Hirshfeld_spin": 0.02}, {"part": "Cl", "count": 3, "distances_Å": {"Ti–Cl": 2.125}, "Hirshfeld_charge_e": -0.01, "Hirshfeld_spin": 0.03}, {"part": "StBu", "count": 1, "distances_Å": {"Ti–S": 2.425}, "Hirshfeld_charge_e": 0.57, "Hirshfeld_spin": 0.93}], "angles_degrees": {"Cl–Ti–Cl": [113, 116], "Cl–Ti–S": [100, 105, 108]}, "zero_point_energy_eV": 3.498, "atoms_Å": "Ti 0.000 0.000 0.000; Cl -0.617 -1.962 -0.534; Cl 2.040 0.478 -0.379; Cl -1.335 1.498 -0.677; C 1.401 -2.003 2.465; C 0.903 -0.812 3.282; C 0.255 -1.249 4.602; C 2.020 0.227 3.527; S -0.364 0.156 2.392; H 1.892 -1.693 1.531; H 0.589 -2.708 2.235; H 2.152 -2.541 3.064; H -0.574 -1.952 4.431; H -0.118 -0.389 5.178; H 1.018 -1.762 5.206; H 2.490 0.562 2.592; H 1.659 1.101 4.091; H 2.789 -0.273 4.138"}}, {"species": "TiCl3(StBu)⁻", "spin": "doublet", "⟨S²⟩_in_ωB97M-V": 0.75, "starts_relaxed": {"by the learned potential": 24, "by DFT": 2}, "in_ωB97X-D3(BJ)": {"parts": [{"part": "Ti", "count": 1, "Hirshfeld_charge_e": 0.25, "Hirshfeld_spin": 0.89}, {"part": "Cl", "count": 2, "distances_Å": {"Ti–Cl": 2.287}, "Hirshfeld_charge_e": -0.3, "Hirshfeld_spin": 0.01}, {"part": "Cl", "count": 1, "distances_Å": {"Ti–Cl": 2.289}, "Hirshfeld_charge_e": -0.32, "Hirshfeld_spin": 0.04}, {"part": "StBu", "count": 1, "distances_Å": {"Ti–S": 2.308}, "Hirshfeld_charge_e": -0.32, "Hirshfeld_spin": 0.04}], "angles_degrees": {"Cl–Ti–Cl": [108, 110, 115], "Cl–Ti–S": [104, 109, 110]}, "zero_point_energy_eV": 3.481, "atoms_Å": "Ti 0.000 0.000 0.000; Cl -1.270 -1.823 -0.541; Cl 1.982 0.177 -1.141; Cl -1.204 1.915 -0.352; C 1.597 -2.449 1.680; C 1.726 -1.253 2.628; C 1.507 -1.716 4.074; C 3.114 -0.618 2.486; S 0.450 0.021 2.264; H 1.802 -2.158 0.637; H 0.586 -2.881 1.720; H 2.328 -3.232 1.953; H 0.513 -2.175 4.189; H 1.571 -0.865 4.770; H 2.273 -2.460 4.361; H 3.271 -0.261 1.457; H 3.218 0.243 3.166; H 3.902 -1.354 2.730"}}], "notes_on_the_results": {"doubts": ["ωB97M-V lies 0.38 eV outside the other functionals' range for e⁻ + TiCl3(StBu) → TiCl2(StBu)⁻ + Cl (and over 0.3 eV for 3 more thresholds), so the main value is unsure. In smaller compounds of transition metals where it did so, CCSD(T) usually lay towards the others."]}, "run_times": ["ωB97X-D3(BJ) relaxations of a neutral species, with its vibrations, and its single points in four functionals and with spin–orbit coupling, and its ions at that structure, its Hartree–Fock orbitals and its dipole in small fields, in PySCF, 2 runs (17 to 18 atoms): 2,095 to 2,541 s each on 8 vCPUs (AMD EPYC).", "search over the ions' shapes, conformers and spins, with the learned potential OrbMol-v2, 4 runs (4 to 18 atoms): 21 to 103 s each on 4 vCPUs (AMD EPYC).", "ωB97X-D3(BJ) relaxations of a cation, with its vibrations, and its single points in four functionals and with spin–orbit coupling, in PySCF, 2 runs (17 to 18 atoms): 1,189 to 1,641 s each on 8 vCPUs (AMD EPYC, Intel Xeon).", "ωB97X-D3(BJ) relaxations of an anion, with its vibrations, and its single points in four functionals and with spin–orbit coupling, in PySCF, 2 runs (17 to 18 atoms): 3,349 to 4,490 s each on 8 vCPUs (AMD EPYC, Intel Xeon).", "search over shapes, conformers and spins, with the learned potential OrbMol-v2 (17 atoms): 45 s on 4 vCPUs (Intel Xeon).", "ωB97X-D3(BJ) relaxations of a neutral species, with its vibrations, and its single points in four functionals and with spin–orbit coupling, and its ions at that structure, its Hartree–Fock orbitals and its dipole in small fields, in PySCF, 3 runs (1 to 14 atoms): 20 to 1,002 s each on 4 vCPUs (AMD EPYC).", "ωB97X-D3(BJ) relaxations of a cation, with its vibrations, and its single points in four functionals and with spin–orbit coupling, in PySCF, 3 runs (1 to 14 atoms): 14 to 594 s each on 4 vCPUs (AMD EPYC).", "ωB97X-D3(BJ) relaxations of an anion, with its vibrations, and its single points in four functionals and with spin–orbit coupling, in PySCF, 3 runs (1 to 14 atoms): 13 to 838 s each on 4 vCPUs (AMD EPYC)."]}